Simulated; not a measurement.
{"step": "Ti(CH2)(CH3)* → Ti(CH3)* + CH2*", "face": "C54-TiSi₂(111)", "about": "Part of a network of reactions for the thermal atomic layer deposition of TiSi2 on itself. The slab was cut from the crystal at rev-vdW-DF2's lattice (a = 4.805, b = 8.267, c = 8.541 Å), and is 6.9 Å thick, with its lowest 42% of atoms held and Si outermost. In rev-vdW-DF2 it had the lowest surface energy of 26 endings of 9 low-index faces that aren't polar, each in its smallest cell, at chemical potentials midway between those of the film's equilibria with its two neighbouring solids. In rev-vdW-DF2's tests of this slab with Cl, CO and an adatom, a finer k-mesh than the energies' moved an energy of adsorption by up to 0.01 eV (1.1%), a wider cell (where the site was the same) by 0.006 eV (0.5%), and more held layers by 0.04 eV (3.5%), where the percentages are of those energies' mean size. The film is taken to be this form of the crystal, though it may grow in another, or be amorphous.", "method": "Plane-wave PAW DFT in our DFT code. rev-vdW-DF2 made the structures and vibrations, from starts that learned potentials proposed, and r²SCAN+rVV10, optB88-vdW and RPBE are single points on those structures. optB88-vdW is close kin to rev-vdW-DF2, so their agreement shows little, and RPBE has no dispersion, so it binds large fragments too weakly. A star marks what is adsorbed. Each fragment is alone in its cell on a clean face, where a film that grows is crowded and rough. Energies are electronic, with no zero-point energy unless they say so. The slab is Ti24Si48, with its lowest 30 atoms held, in a cell of 1.36 nm² by 22.5 Å, with a dipole correction. Its k-mesh is 2×2 shifted for structures and 3×3 for energies, which are extrapolated from a Gaussian smearing of 0.2 eV. Each energy had a search for lower electronic states. rev-vdW-DF2's also tested for a magnet, and the other methods have spin only where it found one. Wavenumbers are with the slab held still, so by the reduced mass the stretch of a bond to one of its atoms is too low, by up to about half where that atom is much the lighter. Reactants and products are each at their lowest found, and apart, from runs that aren't among those timed here. Atoms count as bonded within 1.22 times the sum of their covalent radii plus 0.1 Å, and hollows of different stacking aren't told apart.", "search": "The learned potential PET-MAD began 18 scans and 40 guesses with the bonds half made, and refined the lowest, which it also tried at 24 other places. Another learned potential climbed from 32 copies of the lowest tops. DFT tried 2 of the lowest paths, and a lower one may exist. Moves between sites and conformers are taken to be faster than the step. One calculator jumped between all these structures, which is the likely cause of any warning on its trajectory's energy.", "known_errors": ["Against 15 barriers of small molecules on Ru, Rh, Ir and NiAl, derived from measurements (three are those of functionals that match molecular beams, one of them RPBE), the mean absolute error was 0.41 eV (46% of the mean size) in rev-vdW-DF2, 0.50 (55%) in r²SCAN+rVV10, 0.35 (39%) in optB88-vdW and 0.16 (18%) in RPBE. On average rev-vdW-DF2 put the 7 from the gas 0.56 eV (77%) too low, the 5 splittings on the surface 0.29 eV (31%) too low and the 3 recombinations 0.28 eV (22%) too high. In rev-vdW-DF2, 29 differences between them of over 0.2 eV (0.87 on average) were 58% off, and 86% had the right sign. So rev-vdW-DF2 missed our pass mark (0.2 eV and 25%, with differences under 50% off and 85% right in sign). RPBE met it. Trends between faces are barely tested. No measured case had a halogen, a precursor or a large ligand, or was on Mo or a silicide.", "In all 26 whole reactions that were checked against tabulated enthalpies (of metal halides, carbonyls and RuO₄), all four methods put the way from the gaseous precursor to the film too far uphill, by a mean 1.6 to 1.9 eV a molecule (47% to 57% of the mean size). Their spread doesn't show this error, and how it's shared among the steps is unknown.", "A random 162 steps were searched again on PET-MAD alone, about three times as hard and from another seed. In rev-vdW-DF2 its top was over 0.1 eV lower (about 14% of a typical barrier) in 24, and that much higher in 11. Only 10 of the lower ones were converged saddles that lead to the products, and those were at most 0.5 eV lower.", "As a test of the program alone, VASP made r²SCAN+rVV10 single points on the same structures for 1099 steps of smaller fragments without spin. Its barriers differed from our DFT code's by a mean 0.004 eV (0.6% of their mean size), and by at most 0.03."], "outcome": "The top is a saddle that was converged on DFT's forces, with a negative curvature along its mode. DFT relaxations from its two sides gave the structures before and after it. Those could stop at 0.05 eV/Å, so either may be a shelf and no true minimum.", "top_above_the_reactants_eV": {"rev-vdW-DF2": 0.59, "r²SCAN+rVV10": 0.61, "optB88-vdW": 0.56, "RPBE": 0.48, "range": "0.13 eV, 23% of their mean size (0.05 eV without RPBE)"}, "reaction_energy_eV": {"rev-vdW-DF2": 0.02, "r²SCAN+rVV10": 0.01, "optB88-vdW": -0.01, "RPBE": -0.1, "range": "0.12 eV, of values near zero (0.03 eV without RPBE)", "signs": "too near zero to tell"}, "rates": {"about": "By transition-state theory, at kT/h over the highest in free energy of the top and the two sides, with no tunnelling, diffusion or count of equivalent paths. Where two fragments meet, a constant is per site, and is to be multiplied by both coverages. The adsorbate's atoms vibrate harmonically on a rigid slab, with imaginary modes and those under 50 cm⁻¹ raised to that, which understates the entropy of what is loosely bound.", "°C": [200, 300, 400], "forward": {"rev-vdW-DF2_zero_point_change_to_the_top_eV": -0.03, "rev-vdW-DF2_prefactor_over_the_top_at_300_°C_per_s": "3.7e+13", "log10_rate_constant_per_s": {"rev-vdW-DF2": [7.5, 8.6, 9.4], "r²SCAN+rVV10": [7.3, 8.4, 9.2], "optB88-vdW": [7.9, 8.9, 9.7], "RPBE": [8.7, 9.6, 10.2], "range": [1.4, 1.2, 1.0], "range_without_RPBE": [0.6, 0.5, 0.5]}}, "backward": {"rev-vdW-DF2_zero_point_change_to_the_top_eV": -0.02, "rev-vdW-DF2_prefactor_over_the_top_at_300_°C_per_s": "5.0e+12", "log10_rate_constant_per_s": {"rev-vdW-DF2": [6.7, 7.8, 8.5], "r²SCAN+rVV10": [6.4, 7.6, 8.4], "optB88-vdW": [6.8, 7.9, 8.6], "RPBE": [6.7, 7.8, 8.5], "range": [0.4, 0.3, 0.2], "range_without_RPBE": [0.4, 0.3, 0.2]}}}, "in_rev-vdW-DF2": {"apart": {"Ti(CH2)(CH3)*": "Ti to 4 Si and 2 Ti; C to 1 Si and 1 Ti; C to 1 Si", "Ti(CH3)*": "Ti to 4 Si and 2 Ti", "CH2*": "C to 2 Si and 1 Ti; H to 1 Ti"}, "along_the_path": {"before": {"eV_against_the_top_on_the_structures_mesh": -0.19, "parting_Ti1–C2_Å": 2.14, "bonded": "Ti to 4 Si and 1 Ti; C to 1 Si and 1 Ti"}, "top": {"eV_against_the_top_on_the_structures_mesh": 0.0, "parting_Ti1–C2_Å": 2.92, "bonded": "Ti to 4 Si and 1 Ti; C to 1 Si and 1 Ti"}, "after": {"eV_against_the_top_on_the_structures_mesh": -0.21, "parting_Ti1–C2_Å": 3.55, "bonded": "Ti to 4 Si and 2 Ti; C to 2 Si and 1 Ti"}}, "at_the_top": {"bonds_to_the_slab_Å": {"Ti1–Si(s)": [2.57, 2.63, 2.73, 2.74], "Ti1–Ti(s)": [2.67], "C2–Si(s)": [1.91], "C2–Ti(s)": [2.28]}, "own_bonds_Å": {"C2–H3": 1.1, "C2–H4": 1.1, "Ti1–C5": 2.09, "C5–H6": 1.1, "C5–H7": 1.1, "C5–H8": 1.11}, "bader_charge_e": -0.16, "bader_charges_e": {"Ti1": 1.3, "C2": -1.09, "H3": 0.03, "H4": 0.03, "C5": -0.46, "H6": 0.01, "H7": 0.01, "H8": 0.0}, "work_function_eV": {"clean": 4.68, "with_it": 4.55}, "d_band_centre_of_the_bonded_atoms_when_clean_eV": 1.08, "largest_move_of_a_slab_atom_Å": 0.16, "wavenumbers_cm-1": "97i 64 94 118 172 187 199 308 360 396 489 502 520 683 773 1054 1317 1345 1361 2892 2933 2971 2987 3030", "structure_Å": "Ti1 0.00 0.00 0.74; C2 1.08 2.71 0.90; H3 0.33 2.47 1.67; H4 1.98 3.12 1.39; C5 -0.08 0.03 2.83; H6 -0.54 0.88 3.35; H7 0.96 -0.10 3.18; H8 -0.66 -0.89 3.05; Ti(s) -0.08 0.08 -1.93; Si(s) 1.71 1.57 -0.50; Si(s) -1.09 -2.15 -0.54; Si(s) -1.97 1.50 0.04; Si(s) 1.25 -2.34 0.05; Ti(s) -0.20 3.12 -0.94"}}, "run_times": ["a search for a fragment's poses with the learned potential PET-MAD (80 atoms): 546 s on 16 vCPUs (Intel Xeon).", "a search for a step's saddles with the learned potential PET-MAD (80 atoms): 1,187 s on 16 vCPUs (AMD EPYC).", "rev-vdW-DF2 search for a saddle and its ends in our DFT code, with the learned potential PET-MAD choosing the steps, 3 runs (80 atoms): 617 to 1,129 s each on 16 vCPUs (AMD EPYC, Intel Xeon).", "rev-vdW-DF2 relaxation of a slab in our DFT code (72 atoms): 25 s on 16 vCPUs (AMD EPYC).", "rev-vdW-DF2 single point on a slab in our DFT code, with a search for lower electronic states, 3 runs (72 to 80 atoms): 15 to 440 s each on 16 vCPUs (AMD EPYC, Intel Xeon).", "r²SCAN+rVV10 single point on a slab in our DFT code, with a search for lower electronic states, 2 runs (72 to 80 atoms): 68 to 117 s each on 16 vCPUs (AMD EPYC).", "optB88-vdW single point on a slab in our DFT code, with a search for lower electronic states, 2 runs (72 to 80 atoms): 23 to 41 s each on 16 vCPUs (AMD EPYC).", "RPBE single point on a slab in our DFT code, with a search for lower electronic states, 2 runs (72 to 80 atoms): 26 to 31 s each on 16 vCPUs (AMD EPYC).", "searches for saddles and their ends with a learned potential, and not DFT (80 atoms): 7 s on one shared H100.", "rev-vdW-DF2 force constants of an adsorbate by finite differences in our DFT code, 2 runs (80 atoms): 286 to 925 s each on 16 vCPUs (AMD EPYC, Intel Xeon)."]}